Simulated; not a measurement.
{"formula": "Ba4BiTe2Cl", "space_group": "I4/mmm", "property": "effective masses", "method": {"name": "r²SCAN+rVV10 without spin–orbit coupling or phonons, as the bare bands' conductivity masses, averaged over each edge's carriers at 300 K", "program": "The DFT code and BoltzTraP2 26.3.1"}, "notes": ["A carrier's mass is the harmonic mean over directions.", "The distance to the next band is the least at one k-point, among the states within 0.1 eV of the edge.", "Spin–orbit coupling on its heavy atoms can change the masses markedly.", "Spin–orbit coupling splits a degenerate valence top, and can make the holes' density-of-states mass lighter.", "Coordinates of k are in the reciprocal axes of the conventional cell.", "The remaining notes are on the crystal's structure and ground state.", "The ground state's two gaps alone don't show whether spin–orbit coupling has inverted the bands.", "Without spin–orbit coupling, the gap in r²SCAN+rVV10 of a compound of Pb, Bi or Po can be far wider than the real one, as it is in PbTe and Bi₂Te₃.", "With spin–orbit coupling a gap in r²SCAN+rVV10 is usually too narrow, unless the bands are inverted, so it needn't be nearer the real one than the gap without."], "caution": "Some of these results are doubtful; see the notes after them.", "structure": {"cell": {"a": 6.953, "c": 13.91}, "sites": [["Ba", "4c", 0, 0.5, 0], ["Ba", "4e", 0, 0, 0.2485], ["Bi", "2a", 0, 0, 0], ["Te", "4d", 0, 0.5, 0.25], ["Cl", "2b", 0, 0, 0.5]], "relaxed_in": "r²SCAN+rVV10", "starting_structure": "a calculated one from the Alexandria database"}, "values": {"electron_mass_mₑ": 0.37, "electron_masses_by_direction_mₑ": {"in the ab plane": 0.37, "along c": 0.38}, "electron_density_of_states_mass_mₑ": 0.76, "effective_density_of_conduction_states_at_300_K_per_cm3": 1.6e+19, "conduction_bottom_at": "Γ", "distance_to_the_next_conduction_band_eV": 0.0, "hole_mass_mₑ": 0.41, "hole_masses_by_direction_mₑ": {"in the ab plane": 0.35, "along c": 0.63}, "hole_density_of_states_mass_mₑ": 0.67, "effective_density_of_valence_states_at_300_K_per_cm3": 1.4e+19, "valence_top_at": "zone-boundary point k = (0, 0, 1)", "distance_to_the_next_valence_band_eV": 0.0}, "ground_state": {"method": "r²SCAN+rVV10", "program": "dft", "energy_above_hull_meV_per_atom": 49, "magnetic_order": "none"}, "notes_on_the_results": {"notes": ["Two bands meet at the valence top, to within 5 meV.", "Spin–orbit coupling may invert these bands, which would make these masses false."], "on_the_method": {"known_error": "Spin–orbit coupling takes much of this crystal's gap, so these masses can be far off, which our tests don't cover."}}, "run_times": {"this_property": ["r²SCAN+rVV10 single point with band energies (8 atoms, 75 k-points, bands at 20 k-points): 16 s on 4 vCPUs (Intel Xeon).", "r²SCAN+rVV10 single point with band energies, 5 runs (8 atoms, 75 k-points): from 7 s (bands at 82 k-points) to 48 s (bands at 234 k-points) on 16 vCPUs (Intel Xeon), summing to 1.8 min.", "BoltzTraP2, band interpolation and Boltzmann transport (8 atoms, 6 bands, 506 irreducible k-points): 10 s on 4 vCPUs (AMD EPYC).", "Together these used 31 vCPU-minutes."]}}